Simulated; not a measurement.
{"formula": "Ti3O3N2", "space_group": "Cm", "property": "point defect", "of": {"defect": "O vacancy", "site": ["O", "2a", 0.9099, 0, 0.559]}, "method": {"name": "HSE06 supercell at one k-point, with the atoms held where r²SCAN left them after a search in PBEsol, and corrected for its size", "program": "VASP 6.6.1, with our DFT code for the band gap and the permittivities, and pydefect 0.10.1 for the correction", "known_error": "Seven anion vacancies' levels were 0.5 eV from measured ones on average."}, "notes": ["In such a compound of Ti, HSE06's gap may be too wide as well as too narrow, and the levels' depths err with it.", "The remaining notes are on the crystal's structure and ground state.", "The gap in r²SCAN is typically 20 to 30% too narrow, by our tests."], "caution": "Some of these results are doubtful; see the notes after them.", "values": {"host_band_gap_eV": 2.98, "stable_charges": [2, 1, 0], "further_charges_may_be_stable": true, "transition_levels": [{"charges": "+2/+1", "above_valence_band_eV": 2.43, "below_conduction_band_eV": 0.55}, {"charges": "+1/0", "above_valence_band_eV": null, "below_conduction_band_eV": null}]}, "structure": {"cell": {"a": 9.812, "b": 3.777, "c": 9.899, "beta": 90.57}, "sites": [["Ti", "2a", 0, 0, 0], ["Ti", "2a", 0.0079, 0, 0.3932], ["Ti", "2a", 0.0652, 0, 0.6951], ["Ti", "2a", 0.675, 0, 0.1936], ["Ti", "2a", 0.7204, 0, 0.4966], ["Ti", "2a", 0.73, 0, 0.8882], ["O", "2a", 0.1121, 0, 0.1842], ["O", "2a", 0.5503, 0, 0.0184], ["O", "2a", 0.6155, 0, 0.6898], ["O", "2a", 0.8186, 0, 0.3256], ["O", "2a", 0.909, 0, 0.8215], ["O", "2a", 0.9099, 0, 0.559], ["N", "2a", 0.1694, 0, 0.8663], ["N", "2a", 0.1708, 0, 0.5209], ["N", "2a", 0.5591, 0, 0.3649], ["N", "2a", 0.8192, 0, 0.0599]], "relaxed_in": "r²SCAN", "starting_structure": "a calculated one from the Alexandria database"}, "ground_state": {"method": "r²SCAN", "program": "our DFT code", "energy_above_hull_meV_per_atom": 36, "magnetic_order": "none"}, "notes_on_the_results": {"notes": ["Charges from +2 to 0 were calculated, in a supercell of 80 atoms whose images lie 9.8 Å apart. There, at one mean-value k-point, away from Γ, VASP relaxed seven defect structures with PBEsol, and then, with r²SCAN, the best at each charge that the defect held. A relaxation stops, often at its first step in the second functional, once it is predicted to gain under 4 meV more in the first or 8 meV in the second, and that gain is counted. One that runs out of steps may have up to 50 meV left. The size correction (after Kumagai and Oba) uses a static permittivity of 26 to 57 by axis. Of three sites it is on the one that is lowest at a charge of +2, by 0.91 and 1.00 eV in PBEsol. Its other charges were started only there, and on another site its levels may differ. Of the six sites that O has, only three were calculated.", "VASP then ran HSE06 on two of the defect's structures and on the perfect cell, with the atoms held. Those are the states that were stable in r²SCAN or might become so, and the hybrid hasn't tested any other charge. The valence-band top is the perfect cell's highest level, moved by r²SCAN's step from its k-point to the true top, and the gap of 3.0 eV is HSE06's by our DFT code.", "As the Fermi level rises through the gap, the defect's charge goes from +2 to +1, then 0. (+2/+1) lies 2.43 eV above the valence-band top and 0.55 eV below the conduction-band bottom. (+1/0) isn't settled: at a charge of 0, a further electron may well be held like the one before it, but this method can't show by how much. It isn't known whether the defect can turn negative.", "Counting from the valence-band top, the study from r²SCAN's energies, in the same gap, has (+2/+1) at 2.49 eV; (+1/0) not settled. That study's energy at a charge of +1 isn't plain r²SCAN's, whose self-interaction tends to spread a carrier. The trapped electron's energy is taken from its orbital, as calculated in the same structure without that carrier. Not all of that study's levels are settled.", "At a charge of +2, its 3 nearest Ti (at first 1.91 to 2.02 Å away) move about 0.25 Å outwards. At a charge of +1, with one unpaired electron and 64% of the atoms' spin on two Ti, its 3 nearest Ti (at first 1.91 to 2.02 Å away) move about 0.25 Å outwards.", "With self-interaction taken out, the study in r²SCAN traps an electron 0.49 eV from the conduction-band bottom, at a charge of +1. Methods can differ by half an eV or more on such a carrier, even on one structure.", "The study in r²SCAN has these doubts, which the hybrid hasn't tested. With the Fermi level at the valence-band top, N on O's site and a distant vacancy of N together cost 4.0 eV less, so there this vacancy may turn into such a pair.", "The remaining notes are on the crystal's structure and ground state.", "Another structure of this formula, one from the Materials Project in space group Cm too but with its atoms arranged differently, lies 26 meV per atom below the crystal."]}, "run_times": {"this_property": ["Our DFT code, r²SCAN single point (16 atoms, 48 k-points): 12 s on 4 vCPUs (AMD EPYC).", "Our DFT code, HSE06 single point with band energies (16 atoms, 60 k-points, bands at 4 k-points): 2.1 min on 16 vCPUs (AMD EPYC).", "Our DFT code, r²SCAN single point with band energies (16 atoms, 108 k-points, bands at 4 k-points): 21 s on 4 vCPUs (AMD EPYC).", "Our DFT code, r²SCAN DFPT Γ-point phonons, permittivity and Born charges with their ground state (16 atoms, 80 k-points, further k-points of its own for the field's response): 61 s on 16 vCPUs (AMD EPYC).", "pydefect, finite-size charge corrections, 12 runs: 2 to 4 s each on 4 vCPUs, summing to 31 s.", "Its runs, timed or not, include those on the perfect crystal, and the semilocal search for the defect's structures."]}}